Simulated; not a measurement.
{"formula": "KCuScF6", "space_group": "C2", "property": "electric field gradients and quadrupole couplings", "method": {"name": "r²SCAN+U (U = 3 eV on Cu)", "program": "dft", "known_error": "In our tests on 74 crystals, none a known magnet or with a U, 83 quadrupole couplings lay typically 10% from the measured ones, but small ones can be far off, and in four salts with nearly degenerate d orbitals Fe's Mössbauer splittings were mostly 1.6 to 3 times too large."}, "notes": ["The gradients are for atoms at rest. Vzz is the tensor's principal value of largest size. A coupling is the size of eQVzz/h, for the isotope's tabulated quadrupole moment Q (Stone, IAEA, INDC(NDS)-0833, 2021). A site's number counts its element's sites in the structure's order.", "The gradients are those of the magnetic state, whose order, uneven filling of the orbitals or slight distortion can give a site a gradient or an asymmetry that the structure's symmetry forbids. Where it makes a site's atoms differ, the largest is given. An NQR line leaves out the hyperfine field of that order, which would split it.", "The remaining notes are on the crystal's structure and ground state.", "In our tests on five chlorides and bromides, the gap in r²SCAN with a U was up to 1.5 eV too narrow. We have tested no fluoride, whose gap may be several eV too narrow.", "r²SCAN+U can choose the wrong magnetic order, or give one to a crystal that really has none."], "caution": "The crystal's structure or ground state is in some doubt; see the notes after the results.", "values": {"sites": {"K": {"Vzz_1e21_V_per_m2": -1.04, "asymmetry": 0.36, "isotope": "39K", "quadrupole_coupling_size_MHz": 1.52, "highest_NQR_line_MHz": 0.776}, "Cu": {"Vzz_1e21_V_per_m2": -25.6, "asymmetry": 0.05, "Vzz_axis": "at 86° to its shortest bond (to F)", "isotope": "63Cu", "quadrupole_coupling_size_MHz": 136, "highest_NQR_line_MHz": 68.1}, "Sc": {"Vzz_1e21_V_per_m2": 2.31, "asymmetry": 0.61, "isotope": "45Sc", "quadrupole_coupling_size_MHz": 12.3, "highest_NQR_line_MHz": 2.54}, "F1": {"Vzz_1e21_V_per_m2": 6.42, "asymmetry": 0.49}, "F2": {"Vzz_1e21_V_per_m2": -1.98, "asymmetry": 0.62}, "F3": {"Vzz_1e21_V_per_m2": 6.69, "asymmetry": 0.67}}}, "structure": {"cell": {"a": 5.568, "b": 9.152, "c": 5.655, "beta": 92.13}, "sites": [["K", "2a", 0, 0, 0], ["Cu", "2b", 0, 0.3238, 0.5], ["Sc", "2b", 0, 0.6621, 0.5], ["F", "4c", 0.1259, 0.4831, 0.6902], ["F", "4c", 0.17, 0.7965, 0.7189], ["F", "4c", 0.1859, 0.1781, 0.6763]], "relaxed_in": "r²SCAN+U (U = 3 eV on Cu)", "starting_structure": "a calculated one from the Alexandria database"}, "ground_state": {"method": "r²SCAN+U", "program": "dft", "energy_above_hull_meV_per_atom": 48, "magnetic_order": "ferromagnetic", "kind_of_order_is_decided_in_this_method": false}, "notes_on_the_results": {"notes": ["By Löwdin's projections, Cu's d orbitals hold 9.15 electrons, and dxy + dx²−y² − (dxz + dyz)/2 − dz² is −0.79, with z along the axis of Vzz. These counts move charge from anions to cations, so they compare only between sites with like neighbours, and to about 0.03 electron. A positive imbalance makes Vzz more positive, but uneven p orbitals, which aren't counted, often outweigh it.", "The remaining notes are on the crystal's structure and ground state.", "The magnetic order is undecided, since the lowest states are too close to rank with confidence.", "The electrons with a U may settle in several states, and this is the lowest that a search found in this cell."]}, "run_times": {"this_property": ["r²SCAN+U single point with electric field gradients (9 atoms, 256 k-points, spin-polarised): 29 s on 16 vCPUs (Intel Xeon).", "r²SCAN+U single point (9 atoms, 256 k-points, spin-polarised): 20 s on 16 vCPUs (AMD EPYC).", "Together these used 13 vCPU-minutes."]}}